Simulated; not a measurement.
{"formula": "MnAu2Cl8", "space_group": "C2/c", "property": "relaxed structure and formation energy", "method": {"name": "r²SCAN+U+rVV10 (U = 1.7 eV on Mn)", "program": "our DFT code", "known_error": "On oxides and halides with a U in our tests, it missed measured formation enthalpies by 0.03 eV per atom and volumes by 2% on average. Its competing phases and elements may have used any of our builds. Put on one zero, their energies agreed within 0.13 meV per atom in nine of ten, but about one magnetic run in fifty ended in another state."}, "notes": ["A learned potential took the relaxation's first steps, and DFT finished it. No distortion of lower symmetry was looked for, except any that an order of spins or orbitals brings, so the crystal may be unstable against one.", "The values with spin–orbit coupling rest on a further run, with no atom moved and the spins started along c. All the others leave it out. In our tests on six compounds, our DFT code and VASP differed by 0.01 eV per atom on average in the coupling's effect on the formation energy.", "The hull is built from a list of measured and predicted phases of these elements, in the same method. Most of those were relaxed by a learned potential and then loosely by DFT, which in a few left the potential's cell as it was.", "The energies of the metals with a U, and of O₂, F₂ and Cl₂, each have a shift that is fitted to measured formation enthalpies.", "A label such as Cl1 counts that element's sites, in the structure's order.", "The formation energy is relative to Mn's fitted energy, fcc Au and Cl₂'s fitted energy.", "Our list of phases has no other structure of this formula, so none was compared.", "In our tests on five chlorides and bromides, the gap in r²SCAN with a U was up to 1.5 eV too narrow.", "r²SCAN+U+rVV10 can choose the wrong magnetic order, or give one to a crystal that really has none."], "caution": "Some of these results are doubtful; see the notes after them.", "structure": {"cell": {"a": 16.718, "b": 7.289, "c": 12.668, "beta": 133.81}, "sites": [["Mn", "4e", 0, 0.0104, 0.25], ["Au", "8f", 0.1324, 0.1535, 0.1403], ["Cl", "8f", 0.0308, 0.2421, 0.4243], ["Cl", "8f", 0.0637, 0.2596, 0.9188], ["Cl", "8f", 0.1965, 0.0476, 0.359], ["Cl", "8f", 0.2101, 0.4438, 0.7977]], "relaxed_in": "r²SCAN+U+rVV10 (U = 1.7 eV on Mn)", "before_relaxation": {"source": "a guess, made by putting other elements into another crystal's structure, and relaxing or resizing it with learned potentials", "space_group": "C2/c", "cell": {"a": 17.457, "b": 7.972, "c": 12.709, "beta": 132.22}, "sites": [["Mn", "4e", 0, 0.0007, 0.25], ["Au", "8f", 0.1271, 0.136, 0.1364], ["Cl", "8f", 0.0272, 0.2113, 0.4229], ["Cl", "8f", 0.0658, 0.2386, 0.9217], ["Cl", "8f", 0.1823, 0.0339, 0.3465], ["Cl", "8f", 0.2235, 0.4483, 0.8052]]}}, "values": {"formation_energy_eV_per_atom": -0.737, "energy_above_hull_meV_per_atom": 0, "band_gap_eV": 1.36, "gap_is_direct": false, "least_direct_gap_eV": 1.38, "density_g_per_cm3": 4.37, "volume_Å3_per_atom": 25.32, "magnetic_order": "antiferromagnetic", "kind_of_order_is_decided_in_this_method": false, "net_moment_μB_per_formula_unit": 0.0, "formation_energy_with_spin_orbit_eV_per_atom": -0.747, "band_gap_with_spin_orbit_eV": 1.39, "dimensions_of_bonding": 1, "is_polar": false, "nearest_neighbours_Å": {"Au–Cl": 2.28, "Mn–Cl": 2.53}, "neighbours": {"Mn": "6 Cl (2 at 2.53, 2 at 2.54 and 2 at 2.55 Å) [MnCl₆ octahedron, angles 78 to 100°]", "Au": "5 Cl (4 at 2.28 to 2.33 and 1 at 3.27 Å) [AuCl₄ square; 1 more Cl at 3.50 Å]", "Cl1": "1 Au at 2.33 Å and 1 Mn at 2.53 Å (Au–Cl–Mn 92°)", "Cl2": "1 Au at 2.31 Å and 1 Mn at 2.54 Å (Au–Cl–Mn 109°)", "Cl3": "1 Au at 2.30 Å and 1 Mn at 2.55 Å (Au–Cl–Mn 92°)", "Cl4": "2 Au at 2.28 and 3.27 Å (111° apart)"}, "shortest_distances_of_other_pairs_Å": {"Mn–Au": 3.49, "Au–Au": 3.93}, "lowest_mixture_of_other_formulas": [{"formula": "AuCl3", "space_group": "P2_1/c", "share_of_atoms": 0.727, "formation_energy_eV_per_atom": -0.37, "structure_is_from": "the Materials Project"}, {"formula": "MnCl2", "space_group": "R-3m", "share_of_atoms": 0.273, "formation_energy_eV_per_atom": -1.635, "structure_is_from": "the Materials Project"}], "energy_above_that_mixture_meV_per_atom": -21}, "notes_on_the_results": {"notes": ["The lowest orders that were compared lie within 1 meV per magnetic atom of each other, so in this method the crystal would order only below about 10 K, if at all, unless other pairs of spins couple more strongly.", "Through its 6 Cl, Mn shares edges with 2 Au, and corners with 2 Au. Through its 5 Cl, Au shares an edge with 1 Mn, and corners with 1 Mn and 2 Au (Au–Cl–Au 111°).", "The strongest bonds, judged by their lengths, form chains, and the shortest contact between those is Au–Cl at 3.27 Å.", "The magnetic order is undecided, since the lowest states are too close to rank with confidence.", "Occupations of the d shells' natural orbitals, out of 1 for each spin, with U = 1.7 eV on Mn: Mn, majority 1.00 × 4, 0.99 and minority 0.10, 0.09, 0.03, 0.02 × 2.", "The band gap is indirect, from the zone-boundary point k = (1, 0, −0.5) to the zone-boundary point k = (0.5, 0.5, −0.5). The least direct gap lies at a point near k = (0.42, 0, −0.35). Here k is in the reciprocal axes of the conventional cell."]}, "run_times": {"relaxation_and_ground_state": ["The learned potential PET-OMat, first guess at the structure, which DFT may not use (22 atoms): 14 s on 4 vCPUs (AMD EPYC).", "Our DFT code, r²SCAN+U+rVV10 single point, 20 runs (spin-polarised): from 10 s (22 atoms, 24 k-points, light settings) to 64 s (44 atoms, 24 k-points, light settings) on 16 vCPUs (Intel Xeon), summing to 8.4 min.", "Our DFT code, r²SCAN+U+rVV10 relaxation, 4 runs (22 atoms, spin-polarised): from 20 s (24 k-points, 2 steps) to 49 s (18 k-points, 8 steps) on 16 vCPUs (Intel Xeon), summing to 2.4 min.", "Our DFT code, r²SCAN+U+rVV10 single point with band energies, 4 runs (22 atoms, spin-polarised): from 29 s (16 k-points, bands at 12 k-points) to 2.3 min (72 k-points, bands at 65 k-points) on 16 vCPUs (Intel Xeon), summing to 5.4 min.", "Our DFT code, r²SCAN+U+rVV10+SOC single point with band energies (22 atoms, 16 k-points, bands at 12 k-points): 70 s on 16 vCPUs (Intel Xeon).", "Together these used 4.6 vCPU-hours."]}}